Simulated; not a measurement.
{"formula": "TlLa(CO3)2", "space_group": "C2/c", "property": "electric field gradients and quadrupole couplings", "method": {"name": "r²SCAN", "program": "dft", "known_error": "In our tests on 74 crystals, 83 quadrupole couplings of various elements lay typically 10% from the measured ones, and within 25% four times in five, though small ones can be far off."}, "notes": ["The gradients are for atoms at rest. Vzz is the tensor's principal value of largest size. A coupling is the size of eQVzz/h, for the isotope's tabulated quadrupole moment Q (Stone, IAEA, INDC(NDS)-0833, 2021). A site's number counts its element's sites in the structure's order.", "Spin–orbit coupling is left out, which can move the gradients at and beside Tl. In our tests it moved some heavy elements' by next to nothing, and Bi's in Bi₂Se₃ by over half.", "We haven't compared a gradient at Tl with measurement, so the known error doesn't cover it.", "The remaining notes are on the crystal's structure and ground state.", "The gap in r²SCAN is typically 20 to 30% too narrow, by our tests.", "With spin–orbit coupling a gap in r²SCAN is usually too narrow, so it needn't be nearer the real one than the gap without."], "caution": "Some of these results are doubtful; see the notes after them.", "structure": {"cell": {"a": 9.034, "b": 9.838, "c": 7.263, "beta": 112.28}, "sites": [["Tl", "4e", 0, 0.1188, 0.25], ["La", "4e", 0, 0.6073, 0.25], ["C", "8f", 0.2325, 0.385, 0.2644], ["O", "8f", 0.093, 0.3864, 0.1185], ["O", "8f", 0.171, 0.213, 0.7148], ["O", "8f", 0.2338, 0.0146, 0.6134]], "relaxed_in": "r²SCAN", "starting_structure": "a calculated one from the Alexandria database"}, "values": {"sites": {"Tl": {"Vzz_1e21_V_per_m2": -5.05, "asymmetry": 0.43}, "La": {"Vzz_1e21_V_per_m2": -5.43, "asymmetry": 0.98, "isotope": "139La", "quadrupole_coupling_size_MHz": 27.0, "highest_NQR_line_MHz": 5.2}, "C": {"Vzz_1e21_V_per_m2": 2.91, "asymmetry": 0.19}, "O1": {"Vzz_1e21_V_per_m2": 11.9, "asymmetry": 0.67, "isotope": "17O", "quadrupole_coupling_size_MHz": 7.39, "highest_NQR_line_MHz": 2.06}, "O2": {"Vzz_1e21_V_per_m2": -12.1, "asymmetry": 0.92, "isotope": "17O", "quadrupole_coupling_size_MHz": 7.49, "highest_NQR_line_MHz": 2.01}, "O3": {"Vzz_1e21_V_per_m2": 10.9, "asymmetry": 0.98, "isotope": "17O", "quadrupole_coupling_size_MHz": 6.72, "highest_NQR_line_MHz": 1.78}}}, "ground_state": {"method": "r²SCAN", "program": "dft", "energy_above_hull_meV_per_atom": 3, "magnetic_order": "none"}, "notes_on_the_results": {"notes": ["Where the asymmetry is near 1, Vzz's sign and axis say little."]}, "run_times": {"this_property": ["r²SCAN single point with electric field gradients (20 atoms, 144 k-points): 12 s on 16 vCPUs (Intel Xeon)."]}}